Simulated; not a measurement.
{"formula": "YAu2Si2", "space_group": "I4/mmm", "property": "Raman spectrum", "method": {"name": "harmonic modes at Γ, from force constants by perturbation theory in r²SCAN", "program": "The DFT code, with our own scripts for the modes and their symmetries", "known_error": "In our tests on 8 metals, half of 23 measured Raman lines were met within 2.1%, but three were 13 to 15% off."}, "notes": ["Only a few kinds of bond are examined in naming a mode's motion, so it may also stretch others.", "The lines' areas aren't calculated.", "The k-points can move a metal's low modes far: in our tests a denser mesh raised one by half in one metal, and made a large imaginary one real in another.", "The values leave out spin–orbit coupling."], "caution": "Some of these results are doubtful; see the notes after them.", "structure": {"cell": {"a": 4.248, "c": 10.182}, "sites": [["Y", "2a", 0, 0, 0], ["Au", "4d", 0, 0.5, 0.25], ["Si", "4e", 0, 0, 0.3875]], "relaxed_in": "r²SCAN", "starting_structure": "a calculated one from the Materials Project"}, "values": {"lines_allowed_by_symmetry": 4, "strongest_line_cm-1": null, "strongest_line_percent_of_area": null, "strongest_line_efficiency_1e-9_per_cm_per_sr": null, "total_efficiency_1e-9_per_cm_per_sr": null, "lines": [{"frequency_cm-1": 48, "symmetry": "B1g", "kinetic_energy_and_motion": "Au 100%"}, {"frequency_cm-1": 74, "symmetry": "Eg", "kinetic_energy_and_motion": "Au 89%"}, {"frequency_cm-1": 271, "symmetry": "Eg", "kinetic_energy_and_motion": "Si 89%"}, {"frequency_cm-1": 481, "symmetry": "A1g", "kinetic_energy_and_motion": "Si 100%; stretches Si–Si"}], "optical_modes_by_where_symmetry_allows_them": {"Raman": "A1g + B1g + 2Eg", "infrared": "2A2u + 2Eu"}}, "ground_state": {"method": "r²SCAN", "program": "dft", "energy_above_hull_meV_per_atom": 7, "magnetic_order": "none"}, "notes_on_the_results": {"notes": ["In r²SCAN the crystal has no gap, so any laser would be in resonance.", "A separate calculation of its harmonic spectrum, by frozen waves, found no imaginary mode at its own wavevectors."]}, "run_times": {"this_property": ["r²SCAN DFPT Γ-point phonons with their ground state (5 atoms, 972 k-points): 77 s on 16 vCPUs (AMD EPYC)."]}}